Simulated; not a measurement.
{"step": "Rh(CO)* → Rh* + CO*", "covered_by": "O*, 8 in the cell, or 7.9 a nm²", "face": "Rh(111)", "about": "Part of a network of reactions for the thermal atomic layer deposition of Rh on itself. The slab was cut from the crystal at rev-vdW-DF2's lattice (a = 3.811 Å), and is 6.6 Å thick, with its lowest 50% of atoms held. In rev-vdW-DF2's tests of this slab with Cl, CO and an adatom, a finer k-mesh than the energies' moved an energy of adsorption by up to 0.01 eV (0.6%), a wider cell (where the site was the same) by 0.04 eV (2.1%), and more held layers by 0.06 eV (3.0%), where the percentages are of those energies' mean size. The clean slab has no moment in rev-vdW-DF2, but r²SCAN+rVV10 has a magnetic state that is 3 meV an atom lower, which isn't used.", "method": "Plane-wave PAW DFT in our DFT code. rev-vdW-DF2 made the structures and vibrations, from starts that learned potentials proposed, and r²SCAN+rVV10, optB88-vdW and RPBE are single points on those structures. optB88-vdW is close kin to rev-vdW-DF2, so their agreement shows little. RPBE has no dispersion, so it binds large fragments too weakly, to the slab and to each other. A star marks what is adsorbed. Energies are electronic, with no zero-point energy unless they say so. PET-MAD ran with D3 dispersion. The slab is Rh64, with its lowest 32 atoms held, in a cell of 1.01 nm² by 22.5 Å, with a dipole correction. Its k-mesh is 2×2 shifted for structures and 3×3 shifted for energies, which are extrapolated from a Gaussian smearing of 0.2 eV. Each energy had a search for lower electronic states. rev-vdW-DF2's also tested for a magnet, and the other methods have spin only where it found one. In a bond or a structure the slab's atoms are marked (s) and the layer's (l), and z is from the slab's highest atom under the layer alone. Atoms count as bonded within 1.22 times the sum of their covalent radii plus 0.1 Å, and hollows of different stacking aren't told apart. Wavenumbers are with the slab held still, so by the reduced mass the stretch of a bond to one of its atoms is too low, by up to about half where that atom is much the lighter. The layer is held still too, so the stretch of a heavy atom's bond to one of its light atoms can be several times too low. The layer's copies are spectators, and whatever the equation names is added to them. Every structure has that same count, which stay whole on the slab but are arranged anew, and its energy is taken against the layer alone, as its own search arranged it, which needn't be the lowest way. What is added can squeeze the spectators into the rest of a small cell, which can cost more than on a wide face at this coverage. Only a metal atom that is added, bare or in a complex, may bond to spectators, and not if one of its ligands is their like. Any other bond to one counts as another species, and so as another step. Whether such a layer would form, or last at a process's temperature, isn't tested here. Each reactant and product is at its lowest found, in a cell of its own with the whole layer.", "the_layer_alone_in_rev-vdW-DF2": {"copies_by_their_bonds": {"O to 3 Rh": 8}}, "search": "The learned potential PET-MAD began 18 scans and 40 guesses with the bonds half made, tried tops in 112 further arrangements of the spectators, and refined the lowest. DFT tried 3 of its lowest paths, and a lower one may exist. Moves between sites, of the spectators too, are taken to be faster than the step.", "known_errors": ["Against 15 barriers of small molecules on Ru, Rh, Ir and NiAl, derived from measurements (three are those of functionals that match molecular beams, one of them RPBE), the mean absolute error was 0.41 eV (46% of the mean size) in rev-vdW-DF2, 0.50 (55%) in r²SCAN+rVV10, 0.35 (39%) in optB88-vdW and 0.16 (18%) in RPBE. On average rev-vdW-DF2 put the 7 from the gas 0.56 eV (77%) too low, the 5 splittings on the surface 0.29 eV (31%) too low and the 3 recombinations 0.28 eV (22%) too high. In rev-vdW-DF2, 29 differences between them of over 0.2 eV (0.87 on average) were 58% off, and 86% had the right sign. So rev-vdW-DF2 missed our pass mark (0.2 eV and 25%, with differences under 50% off and 85% right in sign). RPBE met it. Trends between faces are barely tested. No measured case had a halogen, a precursor or a large ligand, or was on Mo or a silicide.", "In all 26 whole reactions that were checked against tabulated enthalpies (of metal halides, carbonyls and RuO₄), all four methods put the way from the gaseous precursor to the film too far uphill, by a mean 1.6 to 1.9 eV a molecule (47% to 57% of the mean size). Their spread doesn't show this error, and how it's shared among the steps is unknown.", "That check is of clean faces. Among spectators only two values were checked, water's binding among O on Ru and CO's barrier to burning among O on Rh (with 0.44 of a layer, against the measured 0.5), and the mean absolute error was 0.18 eV (20% of the mean size) in rev-vdW-DF2, 0.33 (37%) in r²SCAN+rVV10, 0.18 (21%) in optB88-vdW and 0.27 (30%) in RPBE. These are too few for a pass.", "A lower arrangement may exist. A fragment that is no step's reactant has seldom had such a start.", "Of 161 random states and tops on covered faces, a search twice as long from another seed found one lower by over 0.1 eV for 29 (18%), by 1.12 eV at most, and only a higher one for 25. It found one for 1 of the 2 that had none.", "In 14 random cases with no spin in the narrower cells, VASP's r²SCAN+rVV10 gave the saddles' heights over their two ends within 0.008 eV of this program's on average (1.0% of their mean size), and 0.04 eV at worst."], "outcome": "The top is a saddle that was converged on DFT's forces, with a negative curvature along its mode. DFT relaxations from its two sides gave the structures before and after it. Those could stop at 0.05 eV/Å, so either may be a shelf and no true minimum.", "top_above_the_reactants_eV": {"covered": {"rev-vdW-DF2": 0.73, "r²SCAN+rVV10": 0.62, "optB88-vdW": 0.77, "RPBE": 0.93, "range": "0.31 eV, 41% of their mean size (0.15 eV without RPBE)"}, "clean": {"rev-vdW-DF2": 0.35, "r²SCAN+rVV10": 0.31, "optB88-vdW": 0.34, "RPBE": 0.42}}, "top_above_the_products_eV": {"covered": {"rev-vdW-DF2": 0.8, "r²SCAN+rVV10": 0.76, "optB88-vdW": 0.8, "RPBE": 0.81, "range": "0.05 eV, 6% of their mean size (0.04 eV without RPBE)"}, "clean": {"rev-vdW-DF2": 0.21, "r²SCAN+rVV10": 0.14, "optB88-vdW": 0.16, "RPBE": 0.17}}, "reaction_energy_eV": {"covered": {"rev-vdW-DF2": -0.07, "r²SCAN+rVV10": -0.14, "optB88-vdW": -0.04, "RPBE": 0.12, "range": "0.26 eV, of values near zero (0.10 eV without RPBE)", "signs": "differ, but only by RPBE's"}, "clean": {"rev-vdW-DF2": 0.14, "r²SCAN+rVV10": 0.17, "optB88-vdW": 0.18, "RPBE": 0.25}}, "rise_of_the_top_from_the_clean_face_eV": {"rev-vdW-DF2": 1.44, "r²SCAN+rVV10": 1.45, "optB88-vdW": 1.41, "RPBE": 1.49, "range": "0.08 eV, 6% of their mean size (0.04 eV without RPBE)", "signs": "agree"}, "rates": {"about": "By transition-state theory, at kT/h over the highest in free energy of the top and the two sides, with no tunnelling, diffusion or count of equivalent paths. Where two fragments meet, a constant is per site, and is to be multiplied by both coverages. The adsorbate's atoms vibrate harmonically on a rigid slab, with imaginary modes and those under 50 cm⁻¹ raised to that, which understates the entropy of what is loosely bound. They leave out the layer's own vibrations and the entropy of its arrangements.", "°C": [200, 300, 400], "forward": {"rev-vdW-DF2_zero_point_change_to_the_top_eV": -0.03, "rev-vdW-DF2_prefactor_over_the_top_at_300_°C_per_s": "4.7e+12", "log10_rate_constant_per_s": {"rev-vdW-DF2": [5.2, 6.5, 7.5], "r²SCAN+rVV10": [6.4, 7.5, 8.3], "optB88-vdW": [4.8, 6.2, 7.2], "RPBE": [3.1, 4.8, 6.0], "range": [3.3, 2.7, 2.3], "range_without_RPBE": [1.6, 1.3, 1.1]}}, "backward": {"rev-vdW-DF2_zero_point_change_to_the_top_eV": -0.03, "rev-vdW-DF2_prefactor_over_the_top_at_300_°C_per_s": "6.1e+12", "log10_rate_constant_per_s": {"rev-vdW-DF2": [4.5, 6.0, 7.0], "r²SCAN+rVV10": [5.0, 6.4, 7.4], "optB88-vdW": [4.5, 6.0, 7.0], "RPBE": [4.4, 5.9, 7.0], "range": [0.6, 0.5, 0.4], "range_without_RPBE": [0.5, 0.4, 0.4]}}}, "in_rev-vdW-DF2": {"apart": {"Rh(CO)*": "Rh to 3 Rh; Rh to a spectator's O", "Rh*": "Rh to 3 Rh; Rh to a spectator's O (×2)", "CO*": "C to 1 Rh"}, "along_the_path": {"before": {"eV_against_the_top_on_the_structures_mesh": -0.4, "parting_Rh1–C2_Å": 1.92, "bonded": "Rh to 3 Rh; C to 1 Rh"}, "top": {"eV_against_the_top_on_the_structures_mesh": 0.0, "parting_Rh1–C2_Å": 2.73, "bonded": "Rh to 3 Rh; C to 1 Rh"}, "after": {"eV_against_the_top_on_the_structures_mesh": -0.01, "parting_Rh1–C2_Å": 3.08, "bonded": "Rh to 3 Rh; C to 1 Rh"}}, "at_the_top": {"bonds_to_the_slab_Å": {"Rh1–Rh(s)": [2.5, 2.51, 2.55], "C2–Rh(s)": [1.85]}, "own_bonds_Å": {"C2–O3": 1.16}, "bader_charge_e": 0.13, "bader_charges_e": {"Rh1": 0.24, "C2": 0.97, "O3": -1.09}, "work_function_eV": {"the_layer_alone": 6.42, "with_it": 5.83}, "wavenumbers_cm-1": "37i 73 76 91 190 279 411 414 1933", "to_the_nearest_spectators_Å": ["Rh1–O(l) 3.10", "Rh1–O(l) 3.11", "Rh1–O(l) 3.22"], "structure_Å": "Rh1 0.00 0.00 1.94; C2 2.38 1.34 1.87; O3 2.31 1.30 3.03; Rh(s) -1.39 -0.81 -0.04; Rh(s) 1.22 -0.81 -0.10; Rh(s) -0.09 1.49 -0.07; Rh(s) 2.59 1.46 0.03; O(l) 2.56 -1.57 1.17; O(l) -0.04 3.03 1.21; O(l) -2.70 -1.59 1.21"}}, "run_times": ["a search for a fragment's layers with the learned potential PET-MAD (84 atoms): 712 s on 16 vCPUs (AMD EPYC).", "anneals by molecular dynamics, and relaxations with a learned potential, and not DFT (72 atoms): 113 s on one shared H100.", "relaxations with a learned potential, and not DFT (72 atoms): 1 s on one shared H100.", "rev-vdW-DF2 relaxation of a slab in our DFT code, 5 runs (72 atoms): 29 to 73 s each on 16 vCPUs (AMD EPYC, Intel Xeon).", "rev-vdW-DF2 single point on a slab in our DFT code, with a search for lower electronic states, 3 runs (72 to 75 atoms): 22 to 291 s each on 16 vCPUs (AMD EPYC).", "a search for a fragment's poses with the learned potential PET-MAD (67 atoms): 126 s on 16 vCPUs (AMD EPYC).", "a search for a step's saddles with the learned potential PET-MAD, 2 runs (67 to 75 atoms): 878 to 1,646 s each on 16 vCPUs (AMD EPYC, Intel Xeon).", "a search for a fragment's poses among spectators with the learned potential PET-MAD (75 atoms): 274 s on 16 vCPUs (AMD EPYC).", "rev-vdW-DF2 search for a saddle and its ends in our DFT code, with the learned potential PET-MAD choosing the steps (75 atoms): 765 s on 16 vCPUs (AMD EPYC).", "r²SCAN+rVV10 single point on a slab in our DFT code, with a search for lower electronic states, 2 runs (72 to 75 atoms): 107 to 156 s each on 16 vCPUs (AMD EPYC).", "optB88-vdW single point on a slab in our DFT code, with a search for lower electronic states, 2 runs (72 to 75 atoms): 33 to 50 s each on 16 vCPUs (AMD EPYC).", "RPBE single point on a slab in our DFT code, with a search for lower electronic states, 2 runs (72 to 75 atoms): 30 to 37 s each on 16 vCPUs (AMD EPYC).", "rev-vdW-DF2 force constants of an adsorbate by finite differences in our DFT code (75 atoms): 440 s on 16 vCPUs (AMD EPYC)."]}